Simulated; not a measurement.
{"formula": "AgSb2O6", "space_group": "C2/m", "property": "magnetic ordering temperature, exchange couplings and magnons", "method": {"name": "r²SCAN linear response, with a classical Monte Carlo", "program": "The DFT code and UppASD 6.0.2", "known_error": "Our tests had too few crystals with such spins to give its error."}, "notes": ["These values belong to the calculated collinear order, which may well not be the real one, and another order would have others.", "The spins are turned slightly, with all the electrons free to relax, and the energy is mapped on E = −Σ J e·e over pairs of unit vectors, so a positive J favours parallel spins.", "The response is on a k-mesh of 147 points, with 192 empty bands and a smearing of 0.05 eV.", "The model leaves out anisotropy, which can hold a collinear order against a small gain.", "The Curie–Weiss temperature is much rougher than an ordering temperature, and can have the wrong sign where couplings compete.", "A coupling's neighbours are the number of such pairs that an atom of its first site has, on average.", "With the same couplings, quantum spins S would have mean-field and Curie–Weiss temperatures (S + 1)/S times as large as these classical ones.", "The values leave out spin–orbit coupling.", "The remaining notes are on the crystal's structure and ground state.", "r²SCAN can choose the wrong magnetic order, or give one to a crystal that really has none."], "caution": "Some of these results are doubtful; see the notes after them.", "values": {"neel_temperature_K": null, "mean_field_temperature_K": null, "curie_weiss_temperature_K": -125, "model_keeps_the_order": false, "magnon_bandwidth_meV": null, "mean_spins_with_what_they_induce_μB": {"Ag": 0.85}, "chief_couplings": [{"pair": "Ag–Ag", "distance_Å": 4.78, "neighbours": 2, "spins": "opposed", "J_meV": 0.02}, {"pair": "Ag–Ag", "distance_Å": 5.23, "neighbours": 2, "spins": "parallel", "J_meV": -0.28}, {"pair": "Ag–Ag", "distance_Å": 6.74, "neighbours": 2, "spins": "opposed", "J_meV": -15.1}, {"pair": "Ag–Ag", "distance_Å": 6.98, "neighbours": 4, "spins": "parallel", "J_meV": 0.1}, {"pair": "Ag–Ag", "distance_Å": 7.31, "neighbours": 4, "spins": "parallel", "J_meV": -0.27}]}, "structure": {"cell": {"a": 5.233, "b": 9.238, "c": 4.783, "beta": 95.48}, "sites": [["Ag", "2a", 0, 0, 0], ["Sb", "4h", 0, 0.3312, 0.5], ["O", "4i", 0.3483, 0, 0.2752], ["O", "8j", 0.2029, 0.183, 0.7258]], "relaxed_in": "r²SCAN", "starting_structure": "a calculated one, made by putting other elements into a structure from the Materials Project or the Crystallography Open Database and relaxing it with the learned potential PET-OMat"}, "ground_state": {"method": "r²SCAN", "program": "dft", "energy_above_hull_meV_per_atom": 31, "magnetic_order": "antiferromagnetic", "kind_of_order_is_decided_in_this_method": false}, "notes_on_the_results": {"notes": ["In this calculation it is an insulator. That is judged on a k-mesh, between whose points so narrow a gap may close. Divalent silver is like divalent copper, for which KCuF₃ came out over four times too warm, and it has hardly been tested here.", "All of one atom's couplings add up to: Ag +28.8 meV. In such a sum each counts as positive where it favours this order. The model fades them out between 7 and 14 Å, and each sum is of the faded ones, though the chief couplings are given whole. In the model, parallel spins lie 31 meV per spin above this order, with the structure held.", "Cooled in UppASD, the model ends in another collinear order, 1.2 meV per spin below this order. That gain is 7.7% of the cooled state's energy. In that state the Ag–Ag pairs at 5.23 Å that are parallel in this order have a mean cosine of −1.00, and the Ag–Ag pairs at 7.31 Å that are parallel in this order have a mean cosine of −0.01.", "In a classical Monte Carlo (UppASD) the cooled state orders at 28 K, against 121 K in mean field. Since that state isn't the collinear order that was calculated, neither of its temperatures is given as a value. In one direction its order has next to no stiffness, since its layers or chains are hardly coupled or since couplings cancel, and a lone layer or chain of such spins never quite orders. So the Monte Carlo's figure is only an estimate: the temperature at which the order spreads across the finite sample that was simulated, or across one of its layers. Whether and where the real crystal orders would depend on its anisotropy and on quantum fluctuations, which are left out.", "The remaining notes are on the crystal's structure and ground state.", "The crystal's relaxation began in space group P-31m with 9 atoms in the primitive cell, and didn't keep that symmetry.", "The magnetic order is undecided, since the states that were compared may fill their orbitals differently.", "Against the structure on which the magnetic orders were first compared, the lowest one's relaxation strains the crystal by up to 5.1% and shifts atoms by up to 0.11 Å.", "Without a U, the gap in r²SCAN of a compound with moments on an open d shell can be several times too narrow."]}, "run_times": {"this_property": ["r²SCAN single point (18 atoms, 75 k-points, spin-polarised, light settings): 6 s on 16 vCPUs (AMD EPYC).", "r²SCAN single point with exchange couplings (18 atoms, 147 k-points, spin-polarised): 4.7 min on 16 vCPUs (AMD EPYC).", "UppASD, classical Heisenberg Monte Carlo temperature scan with the model's ground state (2 spins and 96 couplings per cell, supercells of some thousands of spins): 47 s on 16 vCPUs (AMD EPYC).", "Together these used 89 vCPU-minutes."]}}